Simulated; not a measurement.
{"formula": "C24H37AuCl4O10", "space_group": "P-1", "property": "spin–orbit splittings at the band edges", "method": {"name": "r²SCAN with spin–orbit coupling", "program": "dft", "known_error": "In our tests on 11 semiconductors with no atom heavier than tellurium, r²SCAN's split-off energies were typically 5% under the measured ones (in Carrier and Wei, arXiv:cond-mat/0403409), while its gaps are usually too narrow, and its spin splittings have had only one test against measurement (Sakano et al., arXiv:1205.3005)."}, "notes": ["The bands, and so the gap, were made self-consistent with spin–orbit coupling, with no atom moved.", "The crystal has an inversion, which with time reversal keeps every level twofold, so no band's spins are split.", "Coordinates of k are in the reciprocal axes of the conventional cell."], "caution": "The crystal's structure or ground state is in some doubt; see the notes after the results.", "structure": {"cell": {"a": 7.578, "b": 8.305, "c": 11.622, "alpha": 85.76, "beta": 89.23, "gamma": 74.53}, "sites": [["Au", "1a", 0, 0, 0], ["H", "1h", 0.5, 0.5, 0.5], ["H", "2i", 0.0268, 0.563, 0.6381], ["H", "2i", 0.0643, 0.5897, 0.2876], ["H", "2i", 0.037, 0.1463, 0.7612], ["H", "2i", 0.108, 0.8376, 0.7703], ["H", "2i", 0.1666, 0.4983, 0.8278], ["H", "2i", 0.1928, 0.2957, 0.1847], ["H", "2i", 0.2268, 0.2797, 0.8144], ["H", "2i", 0.2598, 0.6846, 0.6059], ["H", "2i", 0.2717, 0.0118, 0.2757], ["H", "2i", 0.2974, 0.4162, 0.5039], ["H", "2i", 0.3335, 0.8376, 0.4303], ["H", "2i", 0.3518, 0.6782, 0.2507], ["H", "2i", 0.3574, 0.4922, 0.0918], ["H", "2i", 0.3904, 0.4242, 0.3809], ["H", "2i", 0.4064, 0.6069, 0.8798], ["H", "2i", 0.4092, 0.1797, 0.136], ["H", "2i", 0.4862, 0.0318, 0.3269], ["H", "2i", 0.504, 0.2895, 0.8649], ["C", "2i", 0.0605, 0.4338, 0.6747], ["C", "2i", 0.1013, 0.0798, 0.6884], ["C", "2i", 0.1406, 0.9055, 0.693], ["C", "2i", 0.1468, 0.1668, 0.5912], ["C", "2i", 0.2086, 0.4012, 0.766], ["C", "2i", 0.2248, 0.8198, 0.6009], ["C", "2i", 0.2273, 0.0799, 0.4959], ["C", "2i", 0.2681, 0.9064, 0.5019], ["C", "2i", 0.3353, 0.2352, 0.2108], ["C", "2i", 0.3442, 0.0994, 0.3049], ["C", "2i", 0.4645, 0.4614, 0.1584], ["C", "2i", 0.4788, 0.6215, 0.206], ["O", "2i", 0.1163, 0.3373, 0.5768], ["O", "2i", 0.256, 0.1787, 0.4031], ["O", "2i", 0.3661, 0.4794, 0.4549], ["O", "2i", 0.3766, 0.4062, 0.7117], ["O", "2i", 0.4166, 0.3574, 0.2504], ["Cl", "2i", 0.0531, 0.7133, 0.0101], ["Cl", "2i", 0.3074, 0.9737, 0.9816]], "relaxed_in": "r²SCAN+rVV10", "starting_structure": "a measured one from the Crystallography Open Database"}, "values": {"r²SCAN_gap_without_the_coupling_eV": 0.41, "r²SCAN_gap_with_the_coupling_eV": 0.46, "valence_top_at": "near k = (0.5, 0, −0.42)", "conduction_bottom_at": "zone-boundary point k = (0, 0, 0.5)", "valence_spin_splitting_meV": 0, "valence_spin_splitting_coefficient_α_eV_Å": 0, "conduction_spin_splitting_meV": 0, "conduction_spin_splitting_coefficient_α_eV_Å": 0}, "ground_state": {"method": "r²SCAN+rVV10", "program": "dft", "energy_above_hull_meV_per_atom": 211, "magnetic_order": "none"}, "notes_on_the_results": {"notes": ["Without the coupling, neither edge is a threefold level that lies clear of the other bands, so no split-off energy is given.", "The remaining notes are on the crystal's structure and ground state.", "In r²SCAN+rVV10, a gap as narrow as this crystal's is often half the real one, or less."]}, "run_times": {"this_property": ["r²SCAN single point, 2 runs (76 atoms): 7 s (18 k-points) and 15 s (60 k-points) on 16 vCPUs (AMD EPYC).", "r²SCAN single point with band energies, 2 runs (76 atoms, 40 k-points): 17 s (bands at 37 k-points) and 29 s (bands at 115 k-points) on 16 vCPUs (AMD EPYC).", "r²SCAN+SOC single point with band energies (76 atoms, 24 k-points, with a search for the band edges over many further k-points): 26 s on 16 vCPUs (AMD EPYC).", "Together these used 25 vCPU-minutes."]}}